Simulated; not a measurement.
{"formula": "YbCrO3", "space_group": "Pnma", "property": "surface energy and band edges", "of": {"face": "(0 1 0)", "terminations": ["O, with Cr at 0.42 Å beneath it as cut", "YbO, with O at 1.44 Å beneath it as cut"]}, "method": {"name": "r²SCAN on a slab", "program": "dft", "known_error": "Magnets with a gap are untested, and on ten faces of other crystals ionisation energies were on average 0.8 eV too low in r²SCAN and 0.4 eV off in HSE06, and up to 1.7 and 1.1 too low."}, "notes": ["The slab was started in the crystal's magnetic order, and no other was tried at the face.", "Its f electrons can settle in other orbitals than the crystal's, which isn't checked directly. In our tests that moved a metal's surface energy by about 0.1 J/m², and made an oxide's far too high.", "The band edges given are the crystal's own.", "The surface stress is rough: in our test on one face of a metal, it went from 0.8 to 1.9 N/m with the mesh and the thickness.", "The moments are sizes, for each element's outermost atoms, however deep those lie. Each is within a sphere whose radius is about 0.4 of its atom's shortest bond, so a change in that bond at the face changes the value by that alone.", "The cut breaks 21.1 Yb–O (2.24 to 2.72 Å) and 7.0 Cr–O (1.96 to 1.97 Å) bonds per nm², for the two new faces together.", "The slab's two sides differ, so its energy and stress are their means, and any pair of numbers is in the order of the terminations.", "The slab's atoms weren't shaken in DFT, so any distortion that orders the orbitals at the face may have been missed. In our tests with a U on six faces whose ions have a choice of orbitals, shaking lowered two surface energies, by 12 and 23%.", "The slab is bare and stoichiometric. A learned potential (PET-OMat) chose its cut and starting positions, from which r²SCAN relaxed it, with its middle held. A reconstruction may have been missed.", "The values leave out spin–orbit coupling.", "The remaining notes are on the crystal's structure and ground state.", "r²SCAN binds trivalent Yb too weakly, by about 0.6 eV for each Yb atom beyond its usual error, and divalent YbCl₂ by 0.4, in our tests against measurement. It also puts Yb's filled 4f levels too high, which narrows the gap of a compound of divalent Yb or closes it.", "Beside the open 4f shell of trivalent Ce, Eu or Yb, the gap in r²SCAN usually opens at the 4f levels, and was 4 to 8 times too narrow in our tests on five oxides.", "r²SCAN can choose the wrong magnetic order, or give one to a crystal that really has none."], "caution": "Some of these results are doubtful; see the notes after them.", "values": {"mean_surface_energy_J_per_m2": 1.75, "ionisation_energy_eV": [5.27, 2.99], "electron_affinity_eV": [5.03, 2.74], "work_function_eV": [5.16, 2.87], "mean_tensile_surface_stress_averaged_over_directions_N_per_m": 0.8, "outer_atoms_move_out_from_slab_middle_A": [{"O": -0.15}, {"Yb": {"least": -0.27, "greatest": -0.17}, "O": 0.11}], "moment_within_spheres_of_topmost_atoms_μB": [{"Cr": {"least": 1.42, "greatest": 2.22}, "Yb": 0.84}, {"Cr": 2.28, "Yb": 0.66}], "their_moment_within_spheres_in_the_crystal_μB": [{"Cr": 2.24, "Yb": 0.83}, {"Cr": 2.24, "Yb": 0.83}]}, "structure": {"cell": {"a": 5.481, "b": 7.475, "c": 5.198}, "sites": [["Yb", "4c", 0.0708, 0.25, 0.4785], ["Cr", "4a", 0, 0, 0], ["O", "4c", 0.4643, 0.25, 0.6104], ["O", "8d", 0.199, 0.5568, 0.6945]], "relaxed_in": "r²SCAN", "starting_structure": "a calculated one from the Materials Project", "slab": {"atoms": 60, "thickness_A": 22.4, "surface_cell": {"a": 5.2, "b": 5.48, "gamma": 90.0}}}, "ground_state": {"method": "r²SCAN", "program": "dft", "energy_above_hull_meV_per_atom": 0, "magnetic_order": "antiferromagnetic"}, "notes_on_the_results": {"notes": ["The slab has no gap. That may be because its faces have states of their own or charge passes between them, but also because its d or f electrons have filled other orbitals than in the crystal, so all its values are doubtful.", "A calculation of the band edges in HSE06 failed.", "In r²SCAN+U (U = 1 eV on Cr) the crystal has a gap of 0.34 eV. Here it's relaxed and cut without the U, which our slabs keep only for closed shells, or for magnets with a clear gap. The slab's d or f electrons may still have settled in other orbitals than the crystal's, which isn't checked directly.", "The remaining notes are on the crystal's structure and ground state.", "Learned potentials relaxed some other structures of this formula and put them higher, and DFT didn't calculate them, so one may still be lower.", "In its magnetic order, a distortion shifts atoms by up to 0.06 Å, which is averaged out in the structure that is given."]}, "run_times": {"this_property": ["The learned potential PET-OMat, first guess at the structure, which DFT may not use (20 atoms): 9 s on 4 vCPUs (AMD EPYC).", "The learned potential PET-OMat, screening and relaxations of candidate slabs, 5 runs: from 93 s (at most 96 atoms, 1 face) to 5.1 min (at most 178 atoms, 3 faces) on 16 vCPUs (AMD EPYC), summing to 15 min.", "r²SCAN relaxation in a fixed cell, 9 runs (spin-polarised, cell with vacuum): from 55 s (40 atoms, 15 k-points, 6 steps) to 15 min (60 atoms, 49 k-points, 6 steps) on 16 vCPUs, summing to 47 min.", "r²SCAN single point, 15 runs (spin-polarised): from 30 s (40 atoms, 12 k-points, cell with vacuum) to 25 min (60 atoms, 110 k-points, cell with vacuum) on 16 vCPUs, summing to 2.1 h.", "r²SCAN single point with band energies, 3 runs (spin-polarised): from 63 s (20 atoms, 96 k-points, bands at 1 k-point) to 14 min (60 atoms, 88 k-points, bands at 29 k-points, cell with vacuum) on 16 vCPUs (Intel Xeon), summing to 26 min.", "r²SCAN single point with band energies (20 atoms, 32 k-points, bands at 1 k-point, spin-polarised): 43 s on 4 vCPUs (Intel Xeon).", "HSE06 single point with band energies (20 atoms, 32 k-points, bands at 4 k-points, spin-polarised): 24 min on 16 vCPUs (AMD EPYC).", "HSE06 single point, with its SCF unconverged, 6 runs (40 atoms, spin-polarised, cell with vacuum): from 11 min (12 k-points) to 38 min (16 k-points) on 16 vCPUs, summing to 2.4 h.", "Together these used 103 vCPU-hours.", "These runs were for 3 cuts of its faces together."]}}